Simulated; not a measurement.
{"formula": "Ca5FePb3", "space_group": "P6_3/mcm", "property": "orbital make-up of the electronic states", "method": {"name": "r²SCAN, with Löwdin's projections of the states", "program": "our DFT code", "known_error": "In our tests on 61 crystals, our DFT code and VASP agreed within 0.05 eV on a centre and 1 point on a share nine times in ten, but another choice of orbitals often changes a share by 10 to 60% of itself, and typically moves a centre by 0.1 eV, or by 0.3 for an early metal's d and 0.7 for a metal's p."}, "notes": ["Our DFT code projects the states on free atoms' orbitals, made orthogonal by Löwdin's method, and our own script averages over energy, so counts and shares are approximate.", "A shell's centre is the mean energy of the middle 80% of its filled states, over all its element's atoms, and its marks are the means around their 10% and 90% points. Its count includes its share of the bonds, so a formally empty shell has one too.", "Energies are from the Fermi level, and states are counted down to −12 eV, or −17 for Pb 6s and Pb 6p. A shell may have gaps between its marks, so its centre is a mean and needn't be a level. Weight in a distant band can pull a mark far out, and the centre too.", "Densities of states are of both spins, and are converged to about 5%, except beside narrow peaks and in dips. Those at the Fermi level are averaged over about 0.1 eV, so beside a steep edge they take in its tail.", "The rest of the states lies in shells that aren't named, such as most elements' outer s, or in no orbital, as between the atoms. Most metals' empty p shells aren't projected on, so their neighbours' counts and shares take in part of that weight.", "The empty d shell of Ca is projected on for the shares, and not for the counts.", "The d shell of Ca is wide enough to take in part of the neighbours' states, so its weight at the Fermi level can be too high.", "These states are calculated without spin–orbit coupling, which would split Pb 6p.", "The remaining notes are on the crystal's structure and ground state.", "r²SCAN puts the magnetic metals Cr, Fe and Co too low in energy beside many of their compounds, so one that has been made can seem unstable, most of all where that element is among its competing phases.", "r²SCAN can give a metal moments that are too large, or that the real one lacks, and can choose the wrong order."], "caution": "The crystal's structure or ground state is in some doubt; see the notes after the results.", "values": {"filled_shells": {"Fe 3d": {"electrons_per_atom": 6.6, "centre_eV": -2.89, "lower_mark_eV": -4.0, "upper_mark_eV": -0.6}, "Pb 6s": {"electrons_per_atom": 1.8, "centre_eV": -8.37, "lower_mark_eV": -8.8, "upper_mark_eV": -6.6}, "Pb 6p": {"electrons_per_atom": 4.0, "centre_eV": -1.44, "lower_mark_eV": -2.9, "upper_mark_eV": -0.4}}, "states_at_the_fermi_level_per_eV_per_atom": 0.46, "mean_states_per_eV_per_atom_in_ranges_from_the_fermi_level": {"−1.5 to 0 eV": 0.8, "−0.3 to 0 eV": 0.54, "0 to 0.3 eV": 0.58, "0 to 1.5 eV": 0.53}, "shares_at_the_fermi_level_percent": {"Pb 6p": 40, "Ca 3d": 35, "Fe 3d": 15, "the rest": 9}, "states_at_the_fermi_level_per_eV_per_atom_of_its_element": {"Ca 3d": 0.29, "Fe 3d": 0.63, "Pb 6s": 0.007, "Pb 6p": 0.56}}, "structure": {"cell": {"a": 9.454, "c": 6.814}, "sites": [["Ca", "4d", "1/3", "2/3", 0], ["Ca", "6g", 0.2782, 0, 0.25], ["Fe", "2b", 0, 0, 0], ["Pb", "6g", 0.625, 0, 0.25]], "relaxed_in": "r²SCAN", "starting_structure": "a calculated one from the Materials Project"}, "ground_state": {"method": "r²SCAN", "program": "our DFT code", "energy_above_hull_meV_per_atom": 245, "magnetic_order": "antiferromagnetic"}, "notes_on_the_results": {"notes": ["Within 1.5 eV of the Fermi level the density of states, per eV and atom and averaged over about 0.1 eV, is highest (1.13) at −0.75 eV. It stays above half of that from −1.73 to −0.18 eV, which reaches beyond those 1.5 eV. Within 1.5 eV of the Fermi level it is lowest (0.29) at +0.70 eV.", "The remaining notes are on the crystal's structure and ground state.", "In its magnetic order, a distortion shifts atoms by up to 0.01 Å, which is averaged out in the structure that is given."]}, "run_times": {"this_property": ["Our DFT code, r²SCAN single point with density of states, 2 runs (36 atoms, 60 k-points, 280-point k-mesh for the density of states, spin-polarised): 6.8 to 7.0 min each on 16 vCPUs (AMD EPYC).", "Our DFT code, r²SCAN single point with density of states, 2 runs (36 atoms, 192 k-points, 280-point k-mesh for the density of states, spin-polarised): 19 to 23 min each on 32 vCPUs.", "Our DFT code, r²SCAN single point with density of states, with its SCF unconverged, 2 runs (36 atoms, 192 k-points, 280-point k-mesh for the density of states, spin-polarised): 39 min each on 16 vCPUs (AMD EPYC).", "Together these used 47 vCPU-hours.", "Of these, the runs added for the analysis of the shells (methods run: r²SCAN) used 25 vCPU-hours.", "Of these, the runs added for the analysis of the Fermi level (methods run: r²SCAN) used 23 vCPU-hours.", "A calculation may also rest on runs that weren't added for it."]}}